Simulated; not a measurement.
{"formula": "Rb4YNp3O12", "space_group": "Im-3m", "property": "magnetic ground state among collinear orders", "method": {"name": "r²SCAN", "program": "dft", "known_error": "On compounds of Ce, Yb and the actinides in our tests, it told rightly whether a magnet has a net moment or is an antiferromagnet in 29 of 41, and gave moments to 30 of 43 that have no magnetic order."}, "notes": ["The moments are spins alone, and a site's is that within a sphere whose radius is about 0.4 of its atom's shortest bond.", "A label such as O1 counts that element's sites, in the structure's order.", "The values with spin–orbit coupling rest on a further run, with no atom moved and the spins started along c. All the others leave it out. A small change in an actinide's spin doesn't show that the coupling matters little.", "A partly filled 5f shell has several states in r²SCAN, and a calculation can end in one that is up to 0.1 eV per atom above the lowest, with another gap and another ranking of the magnetic orders.", "The moments on neptunium are the spins alone, without the orbital moment, which opposes the spin and is usually as large or larger. The real moments on neptunium, and their order, may be quite different, or they may vanish.", "r²SCAN puts the filled 5f levels of neptunium too high and the empty ones too low, so the real gap may be much wider than r²SCAN's, as it was by 1.5 to 2 eV in our tests of three dioxides.", "The ground state's two gaps alone don't show whether spin–orbit coupling has inverted the bands.", "With spin–orbit coupling a gap in r²SCAN is usually too narrow, unless the bands are inverted, so it needn't be nearer the real one than the gap without."], "caution": "Some of these results are doubtful; see the notes after them.", "structure": {"cell": {"a": 8.599}, "sites": [["Rb", "8c", 0.25, 0.25, 0.25], ["Y", "2a", 0, 0, 0], ["Np", "6b", 0, 0.5, 0.5], ["O", "12d", 0.25, 0, 0.5], ["O", "12e", 0.2667, 0, 0]], "relaxed_in": "r²SCAN", "starting_structure": "a calculated one from the Alexandria database"}, "values": {"magnetic_order": "ferrimagnetic", "kind_of_order_is_decided_in_this_method": false, "net_moment_μB_per_formula_unit": 2.0, "magnetisation_T": 0.073, "site_moments_μB": {"Np": [1.72, 1.04, -0.98], "O1": [0.01, -0.06], "O2": [0.04, -0.05, -0.08]}, "with_spin_orbit": {"sizes_of_spin_moments_μB": {"Np": {"from": 0.91, "to": 1.57}}, "net_spin_moment_μB_per_formula_unit": 1.86}, "without_it_on_the_same_k_points": {"sizes_of_spin_moments_μB": {"Np": {"from": 0.98, "to": 1.72}}, "net_spin_moment_μB_per_formula_unit": 2.0}, "list_of_orders_from_another_structure_or_filling": [{"order": "parallel spins", "energy_meV_per_magnetic_atom": 0}, {"order": "spins opposed in 1/3 of the Np–Np pairs at 4.30 Å and 2/3 at 6.08 Å", "energy_meV_per_magnetic_atom": 0.7}, {"order": "the ground state's order (spins opposed in 2/3 of the Np–Np pairs at 4.30 Å and 2/3 at 6.08 Å)", "energy_meV_per_magnetic_atom": 9.8}, {"order": "spins opposed in 2/3 of the Np–Np pairs at 4.30 Å and half at 6.08 Å", "energy_meV_per_magnetic_atom": 10.3}, {"order": "spins opposed in all of the Np–Np pairs at 4.30 Å and none at 6.08 Å", "energy_meV_per_magnetic_atom": 28}]}, "ground_state": {"method": "r²SCAN", "program": "dft", "energy_above_hull_meV_per_atom": 20}, "notes_on_the_results": {"notes": ["By their coarse meshes of k-points, the list's energies can be several meV off.", "The runs in the list of orders had another structure, spin state or filling of the orbitals than the ground state, so their energies don't measure the coupling of its spins.", "The magnetic order is undecided, since the lowest states are too close to rank with confidence. One of them has opposed spins and no net moment, and the values are for another. Spins are opposed in 2/3 of the Np–Np pairs at 4.30 Å and in 2/3 at 6.08 Å. The pairs that O bridges at over 140° are Np–O–Np at 4.30 Å (180°), 2/3 opposed.", "This is the lowest state found from 14 collinear starts. The list's distances and energies, per Np, are from rougher runs with fewer k-points, on the structure to which parallel spins first relaxed. With the two compared states relaxed and with the full k-points, this state lies 4.9 meV per Np below parallel spins. The gap depends on the order: in r²SCAN and on the same k-points, another state, with opposed spins and no net moment, has a gap that is 0.16 eV wider. The list leaves out the state without moments, which lies at +540.", "Parallel spins gain 52 meV per Np on leaving the crystal's symmetry, under which the electrons share a degenerate level's orbitals equally. That comes from filling some of those orbitals rather than others, together with the distortion, and mostly from the filling if the atoms hardly move. The comparison of the orders allows for it.", "Spin–orbit coupling, which the search of orders leaves out, splits an f shell's levels by itself, so the real crystal may gain nothing by distorting.", "A distortion to a lower symmetry shifts atoms by up to 0.08 Å, which is averaged out in the structure that is given. Before that averaging, 2/3 of Np has 6 O (2 at 2.01, 2 at 2.07 and 2 at 2.15 Å) and 1/3 has 6 O (2 at 1.99 and 4 at 2.23 Å)."]}}